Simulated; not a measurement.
{"formula": "YTaPt2Sn2", "space_group": "Pmn2_1", "property": "Mössbauer parameters", "of": {"nucleus": "119Sn"}, "method": {"name": "r²SCAN", "program": "dft", "known_error": "In our tests its isomer shifts missed 27 measured ones by 0.12 mm/s on average, and its splittings were typically a quarter off, and too large for tin(II)."}, "notes": ["The parameters are for atoms at rest. Velocities are for the γ ray of 23.87 keV. The splitting has the sign of eQVzz, for the excited level's tabulated quadrupole moment Q of −132 mb (Stone, IAEA, INDC(NDS)-0833, 2021). A site's number counts its element's sites in the structure's order.", "The isomer shift is against CaSnO₃ or SnO₂, from the density at the nucleus by a straight line that is fitted to the measured shifts of 27 sites. How well it ranks similar crystals hasn't been tested.", "Spin–orbit coupling is left out, which can move the gradients at and beside Ta, Pt and Sn. In our tests it moved some heavy elements' by next to nothing, and Bi's in Bi₂Se₃ by over half.", "The remaining notes are on the crystal's structure and ground state.", "In an intermetallic compound, boride, carbide or silicide of a transition metal, the gap in r²SCAN can be too wide as well as too narrow.", "With spin–orbit coupling a gap in r²SCAN is usually too narrow, so it needn't be nearer the real one than the gap without."], "values": {"sites": {"Sn1": {"isomer_shift_mm_per_s": 1.59, "quadrupole_splitting_mm_per_s": -0.28, "Vzz_1e21_V_per_m2": 3.2, "asymmetry": 0.65, "Vzz_axis": "along b"}, "Sn2": {"isomer_shift_mm_per_s": 1.47, "quadrupole_splitting_mm_per_s": 0.25, "Vzz_1e21_V_per_m2": -2.91, "asymmetry": 0.54, "Vzz_axis": "at 48° to its shortest bond (to Pt)"}}, "mean_isomer_shift_mm_per_s": 1.53}, "structure": {"cell": {"a": 4.513, "b": 9.075, "c": 6.421}, "sites": [["Y", "2a", 0, 0.1226, 0], ["Ta", "2a", 0, 0.6216, 0.0079], ["Pt", "2a", 0, 0.391, 0.2704], ["Pt", "2a", 0, 0.8526, 0.2345], ["Sn", "2a", 0, 0.1294, 0.4931], ["Sn", "2a", 0, 0.6254, 0.5202]], "relaxed_in": "r²SCAN", "starting_structure": "a calculated one from the Open Quantum Materials Database"}, "ground_state": {"method": "r²SCAN", "program": "dft", "energy_above_hull_meV_per_atom": 0, "magnetic_order": "none"}, "notes_on_the_results": {"notes": ["By Löwdin's projections, Sn1's valence shell holds 1.38 s and 3.11 p electrons, of which the p orbital along the axis of Vzz holds 1.03 electrons, and the two across it 1.04 each on average; Sn2's valence shell holds 1.38 s and 3.09 p electrons, of which the p orbital along the axis of Vzz holds 1.04 electrons, and the two across it 1.02 each on average. These counts move charge from anions to cations, so they compare only between sites with like neighbours, and to about 0.03 electron. In our tests an imbalance of under 0.2 electron followed the gradient poorly. In a few test crystals an s electron was worth about +3.6 mm/s of shift, and a p electron −0.4."]}, "run_times": {"this_property": ["r²SCAN single point with electric field gradients (12 atoms, 140 k-points): 31 s on 4 vCPUs (AMD EPYC).", "r²SCAN single point (12 atoms, 140 k-points): 48 s on 4 vCPUs (AMD EPYC).", "Together these used 5.3 vCPU-minutes."]}}